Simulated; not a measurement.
{"formula": "MnO(OH)", "space_group": "Pnma", "property": "refractive index and optical absorption", "method": {"name": "r²SCAN+U by independent particles, moved to HSE06's gap, without excitons, local fields, phonons or spin–orbit coupling", "program": "dft", "known_error": "We have no test on magnets, and in our tests on 54 other crystals with direct gaps over 1.2 eV, it missed the refractive index measured below the gap by 3% on average."}, "notes": ["In a magnet one shift for all transitions is crude, and those within an ion's own shell, which colour many such crystals, are missing. Its magnetic order, with its orbitals, has less symmetry than the given structure, and so adds to any difference between polarisations. Domains, or warmth, would average that part out.", "The onsets share the error of HSE06's gap. In our tests on 44 magnetic insulators of 3d metals, HSE06 missed the measured gap, mostly an edge of absorption, by 0.7 eV on average, and was usually too wide.", "The remaining notes are on the crystal's structure and ground state.", "In our tests on oxides, the gap in r²SCAN with a U missed measured ones by 0.5 eV on average, and was about as often too wide as too narrow.", "r²SCAN+U can choose the wrong magnetic order, or give one to a crystal that really has none."], "caution": "Some of these results are doubtful; see the notes after them.", "values": {"refractive_index_at_long_wavelengths": 2.05, "electronic_permittivity": 4.2, "refractive_index_at_589_nm": 2.13, "refractive_index_at_589_nm_by_polarisation": {"along a": 1.95, "along b": 2.31, "along c": 2.12}, "birefringence_at_long_wavelengths": 0.315, "birefringence_at_589_nm": 0.358, "abbe_number": 16, "onset_of_direct_absorption_at_1_per_μm_eV": 3.25, "onset_above_band_gap_eV": 0.08, "onset_of_direct_absorption_at_10_per_μm_eV": 3.42, "direct_absorption_at_589_nm_per_μm": 0, "efficiency_of_an_ideal_solar_cell_0.5_μm_thick_by_direct_absorption_percent": 2.5}, "measured": ["Measured on MnO(OH) (manganite, P21/c): refractive index 2.25 (at 589 nm).", "Measured on MnO(OH) (feitknechtite (β), P-3m1): refractive index 2.055 (at 589 nm, in the basal plane).", "Measured on MnO(OH) (feitknechtite (β), P-3m1): refractive index 1.95 (at 589 nm, along c).", "Measured on MnO(OH) (manganite, P21/c): size of the birefringence 0.29 (single crystal, at 589 nm)."], "structure": {"cell": {"a": 10.763, "b": 2.882, "c": 4.565}, "sites": [["Mn", "4c", 0.1408, 0.25, 0.0531], ["O", "4c", 0.3132, 0.25, 0.8022], ["O", "4c", 0.4284, 0.25, 0.3075], ["H", "4c", 0.3934, 0.25, 0.1034]], "relaxed_in": "r²SCAN+U (U = 1.7 eV on Mn)", "starting_structure": "a measured one from the Crystallography Open Database"}, "ground_state": {"method": "r²SCAN+U", "program": "dft", "energy_above_hull_meV_per_atom": 0, "magnetic_order": "antiferromagnetic"}, "notes_on_the_results": {"notes": ["Every transition is moved up by 1.44 eV, which makes the least direct gap 3.25 eV, as in HSE06. The band gap in HSE06 is 3.16 eV, and without phonons nothing is absorbed between the two.", "The transition across r²SCAN+U's least direct gap is forbidden or nearly so: its Kane energy 2|p|²/m is under 0.01 eV. The first transition at that point whose mean Kane energy is 1 eV or more lies 2.89 eV higher.", "Some polarisation reaches 1 per μm at 3.25 eV, and at 3.36 eV all of them do, a spread of 0.12 eV.", "Up to 10 eV, the mean ε₂, smoothed, has peaks of 2.1 at 3.7 eV, 5.7 at 6.3 eV and 4.0 at 8.1 eV.", "Sunlight (AM1.5G) offers 1.2 mA/cm² above the band gap of 3.16 eV, of which a film 500 nm thick on a mirror, with no reflection at its front, absorbs 0.9 by direct transitions. With only the radiative loss of a perfect absorber with that gap, a film's efficiency would be 2.5%.", "The order of its spins splits polarisations that the given structure makes alike, so the spread of the onsets is unsure, and the birefringence may owe something to that order.", "The remaining notes are on the crystal's structure and ground state.", "In its magnetic order, a distortion strains the crystal by up to 0.4%, which is averaged out in the structure that is given."]}, "run_times": {"this_property": ["HSE06 single point with band energies (32 atoms, 24 k-points, bands at 6 k-points, spin-polarised): 2.2 min on 16 vCPUs (Intel Xeon).", "r²SCAN+U single point with independent-particle optics, 2 runs (32 atoms, 144 k-points, spin-polarised): 41 s (1 k-point for the optics, 81 empty bands) and 40 min (113 empty bands) on 16 vCPUs (AMD EPYC).", "Together these used 12 vCPU-hours."]}}